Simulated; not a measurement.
{"formula": "BaIrAgIn2", "space_group": "P4/mmm", "property": "Bader charges", "method": {"name": "r²SCAN, with Bader's analysis of the density", "program": "our DFT code", "known_error": "In our tests on over 100 crystals, our DFT code's and VASP's mean charges of an element differed by 0.01 e in the median, and by about 0.3 e at most, in perchlorates, where our DFT code's match a calculation with all the electrons."}, "notes": ["A Bader charge is not an oxidation state: in a salt it's usually smaller, and in an alloy it also counts how the atoms share the space.", "Our own script averages the atoms' charges, and gives any maximum of the density on a bond between two like atoms of a non-metal or metalloid to those atoms.", "Electrons between the atoms, as in an electride, count as an atom's unless the density has a maximum there.", "The values leave out spin–orbit coupling."], "structure": {"cell": {"a": 5.091, "c": 5.424}, "sites": [["Ba", "1a", 0, 0, 0], ["Ir", "1d", 0.5, 0.5, 0.5], ["Ag", "1c", 0.5, 0.5, 0], ["In", "2e", 0, 0.5, 0.5]], "relaxed_in": "r²SCAN", "starting_structure": "a calculated one from the Alexandria database"}, "values": {"mean_charges_e": {"Ba": 1.29, "Ir": -1.22, "Ag": -0.36, "In": 0.14}, "mean_basin_volumes_Å3": {"Ba": 30.2, "Ir": 26.0, "Ag": 28.3, "In": 28.0}}, "ground_state": {"method": "r²SCAN", "program": "our DFT code", "energy_above_hull_meV_per_atom": 102, "magnetic_order": "none"}, "run_times": {"this_property": ["Our DFT code, r²SCAN single point with Bader charges (5 atoms, 588 k-points): 16 s on 4 vCPUs (Intel Xeon)."]}}